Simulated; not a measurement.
{"formula": "Cu2NiSiSe4", "space_group": "Fmm2", "property": "band gap", "method": {"name": "HSE06, without phonons or spin–orbit coupling", "program": "dft", "known_error": "In our tests on 44 magnetic insulators of 3d metals, HSE06 missed the measured gap, mostly an edge of absorption, by 0.7 eV on average, and was usually too wide."}, "notes": ["Whether the gap is direct is judged in the zone of the magnetic cell, which is 4 times as large as the crystal's primitive cell and folds its bands.", "HSE06 can open a false gap in a magnetic chalcogenide, pnictide or intermetallic compound of V, Cr, Fe, Co or Ni that is really a metal, or make a real gap far too wide: in one of our tests three times the measured one.", "The remaining notes are on the crystal's structure and ground state.", "Without a U, r²SCAN can turn an insulating sulfide or selenide with moments into a metal, as r²SCAN did GaV₄S₈ in our tests, though most such metals had no gap in HSE06 either.", "r²SCAN can give a metal moments that are too large, or that the real one lacks, and can choose the wrong order."], "values": {"band_gap_eV": 0.98, "gap_type": "indirect", "least_direct_gap_eV": 1.11}, "structure": {"cell": {"a": 7.658, "b": 7.923, "c": 10.821}, "sites": [["Cu", "8b", 0.25, 0.25, 0], ["Ni", "4a", 0, 0, 0.2398], ["Si", "4a", 0, 0, 0.7539], ["Se", "8c", 0, 0.2383, 0.6318], ["Se", "8d", 0.2477, 0, 0.8762]], "relaxed_in": "r²SCAN", "starting_structure": "a calculated one from the Alexandria database"}, "ground_state": {"method": "r²SCAN", "program": "dft", "energy_above_hull_meV_per_atom": 39, "band_gap_eV": 0.0, "magnetic_order": "antiferromagnetic"}, "notes_on_the_results": {"notes": ["The structure was relaxed as a metal's, since r²SCAN leaves it no gap.", "The remaining notes are on the crystal's structure and ground state.", "The crystal's relaxation began in space group I-42m with 8 atoms in the primitive cell, and didn't keep that symmetry."]}, "run_times": {"this_property": ["HSE06 single point with band energies, 2 runs (32 atoms, 12 k-points, bands at 13 k-points, spin-polarised): 3.8 to 4.6 min each on 32 vCPUs (AMD EPYC).", "PBEsol+U single point, 2 runs (32 atoms, 6 k-points, spin-polarised): 56 to 72 s each on 4 vCPUs (AMD EPYC).", "PBEsol+U search for the lowest filling of the orbitals (32 atoms, 6 k-points, spin-polarised, light settings): 7.8 min on 16 vCPUs (AMD EPYC).", "Together these used 6.7 vCPU-hours."]}}